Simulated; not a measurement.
{"formula": "Tl3VSe4", "space_group": "I-43m", "property": "point defect", "of": {"defect": "V vacancy"}, "method": {"name": "r²SCAN+rVV10 supercell at one k-point, searched from several starting structures in PBEsol, corrected for its size, and set against HSE06's band edges", "program": "VASP 6.6.1, with our DFT code for the band edges and the permittivity, and pydefect 0.10.1 for the correction"}, "notes": ["Charges from +3 to −5 were calculated, in a supercell of 48 atoms whose images lie 10.9 Å apart. There, at one mean-value k-point, away from Γ, VASP relaxed 25 defect structures with PBEsol, and then, with r²SCAN+rVV10, the best at each charge that the defect held. A relaxation stops, often at its first step in the second functional, once it is predicted to gain under 4 meV more in the first or 8 meV in the second, and that gain is counted. One that runs out of steps may have up to 50 meV left. The size correction (after Kumagai and Oba) uses a static permittivity of 21.", "The remaining notes are on the crystal's structure and ground state.", "The gap in r²SCAN+rVV10 is typically 20 to 30% too narrow, by our tests."], "caution": "Some of these results are doubtful; see the notes after them.", "values": {"stable_charges": null, "transition_levels": null, "formation_energy_with_fermi_level_at_valence_band_top_eV": null, "formation_energy_with_fermi_level_in_mid_gap_eV": null}, "structure": {"cell": {"a": 7.729}, "sites": [["Tl", "6b", 0, 0.5, 0.5], ["V", "2a", 0, 0, 0], ["Se", "8c", 0.1703, 0.1703, 0.1703]], "relaxed_in": "r²SCAN+rVV10", "starting_structure": "a calculated one from the Materials Project"}, "ground_state": {"method": "r²SCAN+rVV10", "program": "our DFT code", "energy_above_hull_meV_per_atom": 0, "magnetic_order": "none"}, "notes_on_the_results": {"notes": ["The band edges are HSE06's, by our DFT code, 2.3 eV apart. Aligned by the mean electrostatic potential, HSE06's valence-band top lies 0.17 eV below r²SCAN+rVV10's, and its conduction-band bottom 0.37 eV above r²SCAN+rVV10's, whose gap is 1.76 eV with the supercell's settings. These values leave out spin–orbit coupling, which narrows the ground state's gap by 0.02 eV. Unless it is said below, a deep level stays put while those edges move, so its depth changes by that edge's shift.", "The defect's levels aren't settled, since at a charge of −3 the whole cell rearranged. Started from the same rearrangement, the perfect supercell gains nothing that matters in PBEsol, so the rearrangement is the defect's own, and reaches too far for this cell.", "The study goes on without counting those runs of the defect, so none of the numbers below is settled. That leaves no calculated state at a charge of −3, though one there may be stable. It may lie far lower, so any formation energy below may be far too high, and any charge beyond those that were calculated is a guess. As the Fermi level rises through the gap, the defect's charge goes from +3 to +1, then −1, then −5. (+3/+1) lies 0.44 eV above the valence-band top and 1.86 eV below the conduction-band bottom. It takes more than one electron at once (negative U), and there the charge +2 lies 0.25 eV higher. (+1/−1) lies 1.32 eV above the valence-band top and 0.98 eV below the conduction-band bottom. It takes more than one electron at once, but there the charge 0 lies 0.05 eV higher, so near that a negative U isn't shown. (−1/−5) isn't settled: at a charge of −2, a further hole may well be held like the one before it, but this method can't show by how much. The charge of −1 may not be stable at all, since the state at a charge of −3 may lie lower.", "At a charge of −5, its 4 nearest Se (at first 2.28 Å away) move about 0.5 Å outwards. At a charge of −1, one Se atom nearby moves 2.5 Å, into the empty site, and then has 3 Se at 2.51 to 2.72 Å. At a charge of +1, one Se atom nearby moves 2.3 Å, into the empty site, and then has 3 Se at 2.36 to 2.39 Å. At a charge of +3, one Se atom nearby moves 2.6 Å, into the empty site, and then has 2 Se at 2.34 to 2.39 Å, while one other Se atom moves 1.5 Å away from the site, and 5 atoms have between them formed 3 Se–Se bonds of 2.34 to 2.49 Å.", "Formation energy, not settled: 1.05 eV with the Fermi level in mid-gap (−0.99 eV at the valence-band top and −1.88 eV at the conduction-band bottom), under the conditions of growth that favour the defect most, with a chemical potential, counted from the element at 0 K, of −2.83 eV for V, in equilibrium with elemental Se and solid TlSe from the Materials Project. Under the conditions that favour it least, it costs 1.15 eV more. Where the energy is below zero, the defect would form until it had moved the Fermi level.", "At a charge of −1 the defect can capture a hole from the valence-band top, which frees 1.27 eV. Its luminescence isn't settled, since its levels aren't, so these numbers are only for information. The atoms then move, by 7.4 amu^½ Å in mass-weighted distance, and give 0.48 eV to phonons, so the emission peaks at 0.79 eV. Of that relaxation, 0.11 eV is the correction for the cell's size, mostly for the ions' polarisation beyond it. The motion and its forces are only those within the cell. By the forces that set off that motion, the phonons' mean energy is 12 meV, and so the Huang–Rhys factor is 39. That makes the band 0.18 eV wide at half its height in the cold, and 0.37 eV at 300 K. The two states' parabolas cross 0.33 eV up, which is the classical barrier to capture without light. Any error in HSE06's gap passes into these energies. This capture is at the level (0/−1), 1.27 eV above the valence-band top and 1.03 eV below the conduction-band bottom. That isn't among the levels above, since the state at a charge of 0 misses being stable by 0.05 eV where it comes nearest. In that state, with one unpaired electron and 81% of the atoms' spin on four Se, one Se atom nearby moves 2.3 Å, into the empty site, and then has 3 Se at 2.44 to 2.59 Å.", "At a charge of −3 at least one starting structure didn't settle, or rearranged the whole cell, and is left out. At a charge of −3 or above, the vacancy's holes can bond the anions around it in many ways. So further starting structures brought those anions together, or moved one towards the empty site. The most promising new structures, if any, were also relaxed in r²SCAN+rVV10, and count where it finds them clearly lower. A still lower one isn't ruled out. At a charge of −5 the correction for the cell's size is 2.2 eV. It takes the charge as a point, and hasn't been tested here at so high a charge, so what rests on that state is less sure than usual.", "These further numbers aren't settled. A state at a charge of −3 isn't counted, since the whole cell rearranged. If it is counted, then by r²SCAN+rVV10's own states, at +3, +2, +1, 0, −1, −3, −4 and −5, (−1/−3) lies 0.70 eV below the conduction-band bottom, (−3/−5) lies 0.36 eV below the conduction-band bottom and the metastable (−3/−4) lies 0.01 eV below the conduction-band bottom.", "At a charge of −1 and +1 it has in effect become Se on V's site beside a vacancy of Se. No barrier to that change was calculated, so a plain vacancy may persist, with other levels. Only the nearest neighbours are listed, so longer bonds may be left out."], "on_the_method": {"known_error": "This sort of defect wasn't checked systematically, but donors' levels deeper than 0.1 eV were 0.4 eV from measured ones on average, and anion vacancies' 0.6 eV; formation energies were 0.5 eV off for Schottky and Frenkel pairs, nearly all in halides, and a like calculation of neutral oxygen vacancies was 0.8 eV off."}}, "run_times": {"this_property": ["Our DFT code, r²SCAN single point, 2 runs (8 atoms): 6 s (4×4×4 k-mesh) and 10 s (6×6×6 k-mesh) on 4 vCPUs (AMD EPYC).", "Our DFT code, r²SCAN single point with band energies, 2 runs (8 atoms, 4×4×4 k-mesh): 10 s (bands at 19 k-points) and 11 s (bands at 7 k-points) on 4 vCPUs (AMD EPYC).", "Our DFT code, HSE06 single point (8 atoms, 4×4×4 k-mesh): 25 s on 16 vCPUs (Intel Xeon).", "Our DFT code, r²SCAN single point with band energies (8 atoms, 5×5×5 k-mesh, bands at 4 k-points): 14 s on 4 vCPUs (Intel Xeon).", "Our DFT code, r²SCAN DFPT Γ-point phonons, permittivity and Born charges with their ground state (8 atoms, 4×4×4 k-mesh, further k-points of its own for the field's response): 1.7 min on 4 vCPUs (Intel Xeon).", "pydefect, finite-size charge corrections, 32 runs: 1 to 2 s each on 4 vCPUs, summing to 49 s.", "Its runs, timed or not, include those on the perfect crystal, and any on an element, but not those behind its hull of competing phases."]}}